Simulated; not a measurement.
{"formula": "K2Li14Zr3O14", "space_group": "Immm", "property": "dielectric response", "method": {"name": "r²SCAN perturbation theory, at 0 K", "program": "dft", "known_error": "In our tests against measurements, in r²SCAN, electronic permittivities under 5, in transition metals' compounds, were typically 10% off (4 crystals), and static ones under 20 were 4% off (85, mostly measured at room temperature)."}, "notes": ["The indices and the reflectance, at normal incidence, hold well below the gap and above the vibrations, and the polarisability is by Clausius and Mossotti's relation. A single permittivity is a mean over directions, and the single index and the reflectance follow from the mean electronic permittivity. The principal indices are listed lowest first, and the birefringence is their spread.", "Tensors have x along a and y in the plane of a and b, and a Born tensor is that of the atom at its site's listed position, with a row for each direction of the field. An element's sites are numbered in the structure's order.", "The listed frequencies are harmonic, at Γ and transverse, with each degenerate set given once. Stability away from Γ wasn't calculated.", "The remaining notes are on the crystal's structure and ground state.", "The gap in r²SCAN is typically 20 to 30% too narrow, by our tests."], "values": {"static_permittivity": 12.0, "electronic_permittivity": 3.12, "ionic_permittivity": 8.86, "refractive_index": 1.77, "principal_refractive_indices": [1.745, 1.764, 1.79], "birefringence": 0.045, "reflectance_below_the_gap": 0.077, "electronic_polarisability_Å3_per_formula_unit": 34.7, "static_permittivity_tensor": [[9.86, 0, 0], [0, 11.7, 0], [0, 0, 14.3]], "electronic_permittivity_tensor": [[3.11, 0, 0], [0, 3.04, 0], [0, 0, 3.2]], "born_charges_e": [{"site": "K", "mean": 1.2, "tensor": [[1.08, 0, 0], [0, 1.17, 0], [0, 0, 1.34]]}, {"site": "Li1", "mean": 1.1, "tensor": [[1.13, 0, 0], [0, 1.06, 0], [0, 0, 1.13]]}, {"site": "Li2", "mean": 1.01, "tensor": [[1.13, 0, 0], [0, 1.13, -0.03], [0, -0.08, 0.77]]}, {"site": "Li3", "mean": 0.94, "tensor": [[0.94, 0.26, -0.01], [0.3, 0.96, -0.07], [-0.1, -0.1, 0.91]]}, {"site": "Zr1", "mean": 4.48, "tensor": [[4.47, 0, 0], [0, 3.14, 0], [0, 0, 5.83]]}, {"site": "Zr2", "mean": 4.27, "tensor": [[4.54, 0, 0], [0, 3.94, 0], [0, 0, 4.33]]}, {"site": "O1", "mean": -2.08, "tensor": [[-2.86, 0, 0], [0, -1.55, 0], [0, 0, -1.83]]}, {"site": "O2", "mean": -2.13, "tensor": [[-1.49, 0, 0], [0, -2.06, 0.21], [0, 0.31, -2.84]]}, {"site": "O3", "mean": -2.04, "tensor": [[-1.57, 0, 0], [0, -2.41, 0.68], [0, 0.82, -2.15]]}, {"site": "O4", "mean": -2.07, "tensor": [[-3.01, 0, -0.13], [0, -1.68, 0], [0.08, 0, -1.53]]}], "infrared_active_frequencies_cm-1": [78, 86, 113, 136, 175, 217, 221, 236, 250, 251, 272, 280, 286, 299, 312, 327, 349, 353, 357, 378, 415, 416, 421, 469, 471, 486, 499, 507, 513, 517, 521, 551, 561, 563, 569, 593, 600, 623, 630, 683, 743], "permittivity_that_each_adds": [0.61, 1.16, 1.16, 0.0, 0.01, 0.0, 0.17, 1.17, 0.18, 0.06, 0.34, 0.15, 0.0, 0.11, 0.2, 0.12, 0.18, 0.3, 0.11, 0.12, 0.14, 0.01, 0.36, 0.04, 0.0, 0.47, 0.02, 0.33, 0.0, 0.76, 0.13, 0.01, 0.28, 0.1, 0.0, 0.0, 0.01, 0.02, 0.0, 0.01, 0.01], "other_optical_frequencies_cm-1": [46, 94, 123, 129, 130, 167, 178, 187, 222, 246, 247, 248, 249, 275, 282, 287, 287, 295, 320, 323, 327, 334, 353, 358, 360, 376, 380, 397, 406, 425, 446, 448, 449, 465, 482, 483, 492, 508, 516, 524, 533, 536, 537, 554, 555, 571, 575, 578, 579, 602, 614, 618, 641, 702, 736], "highest_polar_longitudinal_frequency_cm-1": 760}, "structure": {"cell": {"a": 7.25, "b": 7.773, "c": 12.468}, "sites": [["K", "4e", 0.2623, 0, 0], ["Li", "4g", 0, 0.3458, 0], ["Li", "8l", 0, 0.3581, 0.2706], ["Li", "16o", 0.2274, 0.3411, 0.1354], ["Zr", "2c", 0.5, 0.5, 0], ["Zr", "4i", 0, 0, 0.2277], ["O", "4f", 0.2121, 0.5, 0], ["O", "8l", 0, 0.1799, 0.3721], ["O", "8l", 0, 0.2093, 0.129], ["O", "8m", 0.2863, 0, 0.2453]], "relaxed_in": "r²SCAN", "starting_structure": "a measured one from the Crystallography Open Database"}, "ground_state": {"method": "r²SCAN", "program": "dft", "energy_above_hull_meV_per_atom": 0, "magnetic_order": "none"}, "notes_on_the_results": {"notes": ["Of the 8.86 that the ions add to the mean permittivity, 1.17 comes from the vibration at 236 cm⁻¹ (kinetic energy 53% Zr, 35% O and 11% Li), 1.16 from that at 86 cm⁻¹ (86% K) and 1.16 from that at 113 cm⁻¹ (84% K and 10% O). The lowest vibration that adds 0.1 or more is at 78 cm⁻¹ (88% K), and adds 0.61. The polar vibrations' mean frequency, weighted by what each adds and taken over inverse squares, is 148 cm⁻¹.", "The lowest optical vibration's kinetic energy is 73% K, 14% Li and 13% O, and the highest one's 52% Li and 46% O.", "The structure's symmetry forbids piezoelectricity."]}, "run_times": {"this_property": ["r²SCAN DFPT Γ-point phonons, permittivity and Born charges with their ground state (33 atoms, 32 k-points, further k-points of its own for the field's response): 5.9 min on 4 vCPUs (Intel Xeon Platinum 8375C)."]}}